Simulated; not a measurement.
{"material": "amorphous Ti₀.₇Sr₀.₃O₁.₂₄N₀.₃₁ on 4H-SiC", "family": "amorphous insulators on GaN and silicon carbide", "design": {"channel": "4H-SiC", "host": "Ti", "guest": "Sr", "share": 0.3, "nitrogen": 0.2}, "what": "one cell of amorphous Ti₀.₇Sr₀.₃O₁.₂₄N₀.₃₁", "formula": "Sr12Ti28N12O50", "method": "Quenched from the melt with the learned potential PET-MAD, which also gave the vibrations, and relaxed with its cell in r²SCAN (our DFT code). The gap with vibrations is from one snapshot, so its difference from the gap at rest is noisy. A gap is at Γ. It passes over one filled level for every 20 anions, and up to as many empty ones that are spread over fewer than ten atoms. The optical permittivity is from r²SCAN in VASP.", "check_against_measurements": {"summary": "Barriers for holes were compared with 18 photoemission values from three groups, mostly of simple oxides on GaN. A change of insulator within one group's values was 0.63 eV off, against 1.03 eV for predicting no change, but among the metal oxides alone it was hardly better than predicting no change. Barriers for electrons failed the same check (1.6 eV off, no better than no change), and oxynitrides, the interface's own dipole and the other properties are unchecked.", "properties": {"barrier for holes": {"bar": "missed, with an error in a change of 0.63 eV, where 0.5 was allowed and predicting no change gives 1.03", "least_change_taken_as_resolved": "0.65 eV"}}, "failed": {"barrier for electrons": "an error in a change of 1.63 eV, against a bar of 0.50 and 1.60 for predicting no change"}}, "known_limit": "Against 12 measured cases on GaN and SiC, ten of this method's conduction edges were within about 0.8 eV, as often high as low. MgO's was about 3 eV too low, and that of an oxide of Al and Ti 1.5 eV too high. So a change in the barrier for electrons between insulators was no better than predicting none.", "caveats": ["By our own rule, a cell is partly crystallised if its cations' strongest Bragg peak is over half a perfect crystal's. Glassy ones have 0.15 to 0.4 of it, and some lie between.", "The hybrid's gaps of these glasses can miss those of real films by about 2 eV either way. Silica's is 9.9 eV against a measured 8.9 (Afanas'ev and Stesmans, 2000), and MgO's barriers on GaN are 2.3 eV for holes and 0.1 for electrons, against a measured 1.2 and 2.8 (Supardan and colleagues, 2019)."], "quench_ps": 14.4, "partly_crystallised": false, "gap_ev": {"r2scan": 3.015, "hse06": 3.852, "dielectric_dependent_pbe0": 4.37, "dielectric_dependent_pbe0_with_vibrations": 4.506}, "cations": {"Sr": {"anions_around": 6.333, "median_bond_angstrom": 2.558}, "Ti": {"anions_around": 5.071, "median_bond_angstrom": 1.917}}, "largest_force_left_ev_angstrom": 0.042, "structure_from_learned_potential": {"lattice_angstrom": [[11.429, 0.0, 0.0], [0.0, 11.429, 0.0], [0.0, 0.0, 11.429]], "sites_fractional": [["Sr", 0.3454, 0.4185, 0.1783], ["O", 0.225, 0.659, 0.5097], ["Ti", 0.0048, 0.7771, 0.9885], ["Ti", 0.5039, 0.7529, 0.7522], ["Ti", 0.0799, 0.2731, 0.1585], ["O", 0.6698, 0.797, 0.9978], ["O", 0.2233, 0.5011, 0.8074], ["Ti", 0.622, 0.955, 0.2349], ["O", 0.3144, 0.4656, 0.4091], ["O", 0.1795, 0.3111, 0.2794], ["N", 0.0698, 0.1389, 0.0389], ["Sr", 0.8504, 0.8874, 0.5229], ["O", 0.4415, 0.5416, 0.997], ["N", 0.1947, 0.2314, 0.5021], ["O", 0.2524, 0.0705, 0.6954], ["Ti", 0.0369, 0.5787, 0.5272], ["Ti", 0.5458, 0.7701, 0.4349], ["Ti", 0.3855, 0.1075, 0.7933], ["Sr", 0.0686, 0.6982, 0.2581], ["Sr", 0.0318, 0.0687, 0.7415], ["O", 0.7863, 0.4692, 0.3552], ["Ti", 0.9306, 0.4037, 0.3308], ["O", 0.0983, 0.8133, 0.8644], ["O", 0.4897, 0.6212, 0.4088], ["Ti", 0.5142, 0.197, 0.2909], ["O", 0.9659, 0.2774, 0.4167], ["N", 0.2044, 0.0091, 0.4546], ["O", 0.827, 0.7493, 0.6919], ["Ti", 0.6691, 0.285, 0.7879], ["Sr", 0.8671, 0.4909, 0.0137], ["N", 0.1596, 0.3563, 0.0453], ["Ti", 0.7614, 0.7893, 0.8445], ["Ti", 0.0866, 0.4256, 0.756], ["Sr", 0.8397, 0.0581, 0.0515], ["O", 0.1001, 0.2694, 0.792], ["Ti", 0.7168, 0.7351, 0.1571], ["O", 0.9578, 0.7137, 0.4447], ["Sr", 0.8038, 0.225, 0.5447], ["Sr", 0.4147, 0.394, 0.8491], ["O", 0.6109, 0.8854, 0.7879], ["Ti", 0.3797, 0.0871, 0.0536], ["O", 0.0787, 0.6596, 0.0543], ["N", 0.609, 0.6451, 0.8064], ["Ti", 0.1786, 0.387, 0.4316], ["O", 0.8411, 0.6752, 0.2426], ["O", 0.3762, 0.8187, 0.3825], ["N", 0.0552, 0.502, 0.3728], ["O", 0.937, 0.355, 0.1751], ["Ti", 0.2728, 0.5583, 0.6532], ["Ti", 0.9866, 0.7662, 0.7429], ["O", 0.9959, 0.9042, 0.0907], ["O", 0.7929, 0.1769, 0.771], ["N", 0.3221, 0.1946, 0.9229], ["O", 0.9504, 0.4593, 0.8176], ["O", 0.3956, 0.4704, 0.6459], ["Ti", 0.8237, 0.625, 0.4045], ["O", 0.2795, 0.6291, 0.2387], ["O", 0.6062, 0.1979, 0.4596], ["O", 0.9657, 0.08, 0.5323], ["Ti", 0.2874, 0.9489, 0.3216], ["Sr", 0.2657, 0.6698, 0.9424], ["O", 0.5209, 0.2171, 0.7847], ["N", 0.4112, 0.9913, 0.8992], ["O", 0.5127, 0.7917, 0.5879], ["O", 0.7592, 0.9081, 0.1799], ["O", 0.5103, 0.9668, 0.1114], ["O", 0.6909, 0.3959, 0.8922], ["O", 0.8868, 0.529, 0.5419], ["Ti", 0.3001, 0.1138, 0.5306], ["O", 0.4127, 0.094, 0.3846], ["Sr", 0.5379, 0.4255, 0.4915], ["Sr", 0.2429, 0.8495, 0.6126], ["O", 0.4624, 0.7675, 0.9255], ["Ti", 0.5641, 0.6379, 0.9676], ["N", 0.8818, 0.7027, 0.9099], ["Ti", 0.1082, 0.0122, 0.1528], ["O", 0.45, 0.0652, 0.6173], ["O", 0.7059, 0.7111, 0.459], ["O", 0.4437, 0.2041, 0.1427], ["Ti", 0.0721, 0.1359, 0.4319], ["O", 0.1532, 0.885, 0.2717], ["O", 0.5066, 0.3469, 0.3044], ["Ti", 0.7203, 0.0254, 0.7828], ["O", 0.5955, 0.7729, 0.2477], ["O", 0.6037, 0.9346, 0.4036], ["O", 0.3443, 0.6962, 0.7304], ["N", 0.1352, 0.4522, 0.5941], ["Ti", 0.5484, 0.9251, 0.9538], ["O", 0.6781, 0.5955, 0.0803], ["N", 0.8435, 0.9387, 0.8312], ["Sr", 0.781, 0.5364, 0.7225], ["O", 0.6801, 0.3636, 0.6512], ["O", 0.0307, 0.8786, 0.6463], ["Ti", 0.5697, 0.057, 0.5154], ["O", 0.649, 0.1126, 0.2401], ["O", 0.6559, 0.0516, 0.9338], ["N", 0.2735, 0.0292, 0.1607], ["Ti", 0.1635, 0.2366, 0.9406], ["O", 0.0432, 0.107, 0.2677], ["O", 0.0677, 0.6453, 0.6852], ["Ti", 0.3294, 0.637, 0.3813], ["O", 0.7008, 0.031, 0.6083]]}, "structure_after_r2scan": {"lattice_angstrom": [[11.237, -0.344, -0.009], [-0.344, 11.703, 0.447], [-0.009, 0.447, 11.598]], "sites_fractional": [["Sr", 0.3374, 0.4377, 0.1934], ["O", 0.2357, 0.6517, 0.5255], ["Ti", 0.0255, 0.7857, 0.986], ["Ti", 0.5163, 0.7469, 0.7517], ["Ti", 0.0749, 0.2824, 0.1621], ["O", 0.6826, 0.8077, 0.9993], ["O", 0.224, 0.494, 0.8156], ["Ti", 0.6222, 0.9499, 0.2326], ["O", 0.3071, 0.4724, 0.4182], ["O", 0.1473, 0.3507, 0.2857], ["N", 0.0488, 0.1481, 0.049], ["Sr", 0.8687, 0.8832, 0.5187], ["O", 0.4452, 0.539, 0.0072], ["N", 0.2123, 0.2373, 0.4963], ["O", 0.2508, 0.0774, 0.6936], ["Ti", 0.0502, 0.59, 0.5394], ["Ti", 0.5849, 0.7485, 0.4396], ["Ti", 0.368, 0.1068, 0.8009], ["Sr", 0.0834, 0.7207, 0.2565], ["Sr", 0.0325, 0.078, 0.7189], ["O", 0.8124, 0.4631, 0.3589], ["Ti", 0.9587, 0.4116, 0.3259], ["O", 0.1212, 0.8092, 0.8603], ["O", 0.4867, 0.6243, 0.4117], ["Ti", 0.5045, 0.187, 0.2878], ["O", 0.9867, 0.2966, 0.4374], ["N", 0.1882, 0.018, 0.4679], ["O", 0.8324, 0.7489, 0.6998], ["Ti", 0.6485, 0.2762, 0.7527], ["Sr", 0.8875, 0.5201, 0.0235], ["N", 0.1787, 0.3497, 0.0465], ["Ti", 0.7675, 0.7933, 0.8427], ["Ti", 0.0791, 0.4249, 0.7681], ["Sr", 0.8403, 0.0417, 0.0179], ["O", 0.0845, 0.2699, 0.8062], ["Ti", 0.73, 0.7444, 0.1608], ["O", 0.9795, 0.7198, 0.4468], ["Sr", 0.7903, 0.2283, 0.519], ["Sr", 0.4267, 0.3865, 0.8721], ["O", 0.6086, 0.8829, 0.7839], ["Ti", 0.3804, 0.0729, 0.0539], ["O", 0.0782, 0.6601, 0.0608], ["N", 0.6238, 0.6519, 0.8252], ["Ti", 0.1686, 0.3902, 0.4547], ["O", 0.8554, 0.6857, 0.244], ["O", 0.3196, 0.8199, 0.3786], ["N", 0.0537, 0.5276, 0.3828], ["O", 0.9421, 0.3693, 0.1692], ["Ti", 0.2845, 0.5561, 0.6662], ["Ti", 0.9958, 0.7636, 0.7484], ["O", 0.0079, 0.9059, 0.0795], ["O", 0.7761, 0.18, 0.7363], ["N", 0.3131, 0.1789, 0.9276], ["O", 0.9455, 0.4696, 0.8273], ["O", 0.4083, 0.4762, 0.6624], ["Ti", 0.8533, 0.613, 0.406], ["O", 0.2839, 0.6347, 0.2417], ["O", 0.5797, 0.1792, 0.4594], ["O", 0.9552, 0.0855, 0.5193], ["Ti", 0.2625, 0.9571, 0.331], ["Sr", 0.2682, 0.6572, 0.9415], ["O", 0.4916, 0.2141, 0.748], ["N", 0.4052, 0.9861, 0.9045], ["O", 0.5452, 0.7631, 0.5906], ["O", 0.7648, 0.9179, 0.1805], ["O", 0.5161, 0.9602, 0.1049], ["O", 0.6526, 0.3764, 0.857], ["O", 0.8929, 0.5406, 0.5561], ["Ti", 0.3023, 0.1081, 0.5274], ["O", 0.391, 0.0806, 0.3686], ["Sr", 0.5059, 0.4073, 0.4896], ["Sr", 0.2464, 0.8432, 0.6139], ["O", 0.4661, 0.7638, 0.9301], ["Ti", 0.5687, 0.6453, 0.9811], ["N", 0.8952, 0.722, 0.9128], ["Ti", 0.0967, 0.0201, 0.1575], ["O", 0.4318, 0.0043, 0.5938], ["O", 0.7314, 0.6961, 0.4605], ["O", 0.4505, 0.1858, 0.1351], ["Ti", 0.0748, 0.1481, 0.4286], ["O", 0.1053, 0.9174, 0.294], ["O", 0.4891, 0.3332, 0.3012], ["Ti", 0.7169, 0.0234, 0.7629], ["O", 0.6071, 0.7673, 0.2537], ["O", 0.5949, 0.914, 0.4004], ["O", 0.3527, 0.6926, 0.7365], ["N", 0.1307, 0.4517, 0.6075], ["Ti", 0.5432, 0.9212, 0.9491], ["O", 0.6885, 0.6072, 0.0894], ["N", 0.8447, 0.9496, 0.8159], ["Sr", 0.7647, 0.5329, 0.7194], ["O", 0.6728, 0.3657, 0.6214], ["O", 0.0373, 0.884, 0.6522], ["Ti", 0.5627, 0.0281, 0.5063], ["O", 0.6403, 0.1015, 0.2535], ["O", 0.6515, 0.0507, 0.9087], ["N", 0.2618, 0.0135, 0.1574], ["Ti", 0.1571, 0.2335, 0.9508], ["O", 0.0575, 0.1343, 0.2692], ["O", 0.0781, 0.6547, 0.689], ["Ti", 0.3265, 0.6441, 0.3851], ["O", 0.6987, 0.0168, 0.5923]]}, "run_times": ["r²SCAN and HSE06 on the channel's crystal in our DFT code (8 atoms): 8 s on 16 vCPUs (Intel Xeon).", "melt, quench and vibrations of the glass with PET-MAD, 6 runs (102 atoms): 1,636 to 1,842 s each on 4 vCPUs (AMD EPYC).", "r²SCAN relaxation of the glass in our DFT code, 6 runs (102 atoms): 152 to 692 s each on 16 vCPUs (AMD EPYC, Intel Xeon).", "levels of the glass in our DFT code, once with HSE06 and twice with dielectric-dependent PBE0, 6 runs (102 atoms): 375 to 669 s each on 16 vCPUs (Intel Xeon).", "melt and quench of the insulator on the channel with PET-MAD, 10 runs (281 atoms): 1,233 to 2,043 s each on 16 vCPUs (AMD EPYC).", "r²SCAN relaxation of the stack in our DFT code, 10 runs (377 atoms): 285 to 644 s each on 16 vCPUs (AMD EPYC, Intel Xeon)."]}